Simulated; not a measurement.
{"formula": "SO2F2", "space_group": "P4_12_12", "property": "Bader charges", "method": {"name": "r²SCAN+rVV10, with Bader's analysis of the density", "program": "our DFT code", "known_error": "In our tests on over 100 crystals, our DFT code's and VASP's mean charges of an element differed by 0.01 e in the median, and by about 0.3 e at most, in perchlorates, where our DFT code's match a calculation with all the electrons."}, "notes": ["A Bader charge is not an oxidation state: in a salt it's usually smaller, and in an alloy it also counts how the atoms share the space.", "Our own script averages the atoms' charges, and gives any maximum of the density on a bond between two like atoms of a non-metal or metalloid to those atoms.", "The remaining notes are on the crystal's structure and ground state.", "In a crystal of molecules, the gap in r²SCAN+rVV10 was typically 35 to 45% narrower than by G₀W₀ in our tests."], "values": {"mean_charges_e": {"S": 4.07, "O": -1.33, "F": -0.71}, "mean_basin_volumes_Å3": {"S": 3.7, "O": 18.0, "F": 15.1}}, "structure": {"cell": {"a": 5.055, "c": 11.078}, "sites": [["S", "4a", 0.0782, 0.0782, 0], ["O", "8b", 0.0057, 0.3346, 0.9626], ["F", "8b", 0.0133, 0.1179, 0.4021]], "relaxed_in": "r²SCAN+rVV10", "starting_structure": "a calculated one from the Materials Project"}, "ground_state": {"method": "r²SCAN+rVV10", "program": "our DFT code", "energy_above_hull_meV_per_atom": 0, "magnetic_order": "none"}, "run_times": {"this_property": ["Our DFT code, r²SCAN+rVV10 single point with Bader charges (20 atoms, 128 k-points): 29 s on 4 vCPUs (AMD EPYC)."]}}